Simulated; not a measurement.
{"material": "AlN with C on 4.17% of the anion sites and O on 4.17% of the anion sites, stress-free", "series": ["AlN with n C on anion sites and n O on anion sites, in a cell of 48 formula units, stress-free: the number n changes", "Wurtzites with 2 C on anion sites and 2 O on anion sites, in a cell of 48 formula units, stress-free: the host changes"], "method": "Plane-wave PAW DFT in our DFT code, with static nuclei, in a neutral periodic cell of 48 formula units, Al48C2N44O2. Structures were searched with the learned potential PET-MAD, which also proposed the steps, and relaxed on r²SCAN+rVV10's forces at the k-point (¼, ¼, ¼). Values in r²SCAN, PBEsol and LDA are each relaxed again in that functional, on its own lattice, and HSE06's are single points on the r²SCAN+rVV10 structures. Energies, gaps and charges are taken on four k-points that include Γ, after a search for lower electronic states, which also tries spin in the main method, and in the others if the gap is narrow. A gap is between the last filled and the first empty level there, a defect's included. The smooth cutoff is centred at 570 eV, or 510 eV in HSE06. The cell's size and c/a are free, and it keeps its hexagonal shape. Coordinations are Hoppe's effective ones, with their weighted bond lengths. The dopants' and vacancies' sites aren't searched again in the reversed state, so it can differ in energy. Uniform reversal is a climbing elastic band on which the columns of atoms along c are held in step. The atoms are otherwise free. A barrier is its top over the starting state. That top wasn't tested for a second unstable direction, so a lower way may lie beside it. The polarisation is half the charge that a reversal moves along c, by Berry phases. Those phases, and the images' and the reversed state's energies, are at (¼, ¼, ¼). The steepest slope is the field along c at which the band's own path would run downhill throughout. Nothing is relaxed in a field, so it only estimates the intrinsic coercive field. Real films switch by nuclei and moving walls, at lower fields. The free path holds no atoms, and its barrier depends on the cell's size. It was searched with PET-MAD, on which its way between the saddles rests. The other methods have only the saddle that is highest in the main one.", "known_errors": ["The checks against measurements give mean differences, for r²SCAN+rVV10 unless another method is named. Our marks were set beforehand. A value's is in brackets, and changes between compositions or stresses have to be within 50% of their size, with 80% going the right way.", "The polarisation, against the remanent one of AlScN, AlBN, AlYN, AlGdN, GaScN and ZnMgO films: 7% off on 15 values (mark 10%); the changes are 37% off; 6 of 6 go the right way. This met our marks.", "The steepest slope of a uniform reversal's energy against its polarisation, in stress-free cells, against alloy films' coercive fields: 4.0 times as large on 9 values (mark 50%). This missed our marks. In clamped AlScN it's 6 times. Films switch by nuclei and moving walls.", "That slope's relative changes, against those of coercive fields: the changes are 39% off; 12 of 14 go the right way. This met our marks.", "Barriers have no measured values. Other dopants weren't checked, nor the effects of vacancies.", "VASP's r²SCAN+rVV10 differs by 1% on 6 barriers (of 228 meV per formula unit on average).", "In undoped crystals, on 24 barriers (of 409 meV per formula unit on average), the differences from the RPA are 3% for r²SCAN+rVV10, 4% for r²SCAN, 8% for PBEsol, 4% for LDA and 2% for HSE06.", "The free path is searched twice, the second time harder, and the lower sound one is kept. ", "Our DFT code warns that the Berry phases' mesh is coarse, but 2×2×4 k-points changed 7 polarisations by 0.2% at most.", "Another quasi-random arrangement of the dopants changed 12 uniform barriers by 4% on average, and 19 meV per formula unit at most."], "starting_state": {"r²SCAN+rVV10": {"a_A": 3.111, "c_A": 4.978, "c_over_a": 1.6, "mean_u": 0.3821, "least_and_most_buckling_of_a_column_A": [0.55, 0.6], "volume_per_cation_site_A3": 20.86, "by_element": {"Al": {"coordination": 4.0, "bond_A": 1.892, "bader_charge_e": 2.5}, "N": {"coordination": 4.0, "bond_A": 1.89, "bader_charge_e": -2.5}, "O": {"coordination": 3.9, "bond_A": 1.949, "bader_charge_e": -1.8}, "C": {"coordination": 4.0, "bond_A": 1.893, "bader_charge_e": -3.09}}}, "gap_eV": {"r²SCAN+rVV10": 4.09, "HSE06": 4.78}}, "uniform_reversal": {"by the layered hexagonal structure": {"motion": "Each buckled layer flattens, and buckles the other way.", "barrier_meV_per_formula_unit": {"r²SCAN+rVV10": 206.5, "r²SCAN": 215.2, "PBEsol": 176.0, "LDA": 174.7, "HSE06": 204.5}, "polarisation_uC_per_cm2": {"r²SCAN+rVV10": 133.8, "r²SCAN": 133.6, "PBEsol": 132.6, "LDA": 134.7}, "steepest_slope_as_a_field_there_and_back_MV_per_cm": {"r²SCAN+rVV10": [27.6, 27.6], "r²SCAN": [28.3, 28.8], "PBEsol": [23.9, 23.9], "LDA": [24.4, 24.4]}, "reversed_state's_energy_meV_per_formula_unit": {"r²SCAN+rVV10": 0.0, "r²SCAN": 0.0, "PBEsol": 0.0, "LDA": 0.0}, "r²SCAN+rVV10": {"anions'_mean_travel_against_the_cations_A": 1.174, "effective_charge_of_an_anion_over_that_travel_e": -2.97, "images": {"charge_switched_uC_per_cm2": [0.0, 8.5, 21.9, 41.6, 69.1, 104.4, 134.0, 163.2, 198.5, 226.1, 245.8, 259.1, 267.6], "energy_meV_per_formula_unit": [0.0, 16.0, 62.9, 127.9, 185.5, 206.7, 203.3, 206.7, 185.5, 127.6, 62.5, 16.0, 0.0], "largest_force_left_eV_per_A": 0.08}}, "top": {"r²SCAN+rVV10": {"a_A": 3.273, "c_A": 4.238, "c_over_a": 1.295, "mean_u": 0.4756, "least_and_most_buckling_of_a_column_A": [0.09, 0.11], "volume_per_cation_site_A3": 19.66, "by_element": {"Al": {"coordination": 4.4, "bond_A": 1.932, "bader_charge_e": 2.52}, "N": {"coordination": 4.4, "bond_A": 1.931, "bader_charge_e": -2.53}, "O": {"coordination": 3.9, "bond_A": 1.951, "bader_charge_e": -1.8}, "C": {"coordination": 4.8, "bond_A": 1.944, "bader_charge_e": -3.17}}}, "gap_eV": {"r²SCAN+rVV10": 3.79, "HSE06": 4.51}}}}, "lowest_free_path_found": {"search": "PET-MAD relaxed 10 paths, towards 1 reversed state. The one that was kept, by its r²SCAN+rVV10 top, began as the route by the layered hexagonal structure, taken by single columns. It has 21 high summits in PET-MAD, of which r²SCAN+rVV10 refined 1.", "barrier_meV_per_formula_unit": {"r²SCAN+rVV10": 85.0, "r²SCAN": 81.2, "PBEsol": 83.5, "LDA": 86.9, "HSE06": 82.0}, "r²SCAN+rVV10": {"barrier_eV_per_cell": 4.08, "barrier_over_the_lowest_uniform_one": 0.41, "columns_at_the_top": {"under a fifth of the way": 7, "on their way": 1, "over four fifths of the way": 16}}, "top": {"r²SCAN+rVV10": {"a_A": 3.117, "c_A": 5.06, "c_over_a": 1.623, "mean_u": 0.5439, "least_and_most_buckling_of_a_column_A": [-0.64, 0.64], "volume_per_cation_site_A3": 21.29, "by_element": {"Al": {"coordination": 3.9, "bond_A": 1.887, "bader_charge_e": 2.5}, "N": {"coordination": 3.9, "bond_A": 1.885, "bader_charge_e": -2.5}, "O": {"coordination": 3.9, "bond_A": 1.943, "bader_charge_e": -1.8}, "C": {"coordination": 4.0, "bond_A": 1.894, "bader_charge_e": -3.09}}}, "gap_eV": {"r²SCAN+rVV10": 3.88, "HSE06": 4.58}}}, "changes": {"from": "AlN, stress-free", "the barrier to uniform reversal by the layered hexagonal structure, in meV per formula unit": {"r²SCAN+rVV10": -19.7, "r²SCAN": -19.6, "PBEsol": -18.5, "LDA": -19.4, "HSE06": -19.1, "methods_agree_on_the_sign": "yes"}, "the barrier on the lowest free path found, in meV per formula unit": {"r²SCAN+rVV10": -10.0, "r²SCAN": -10.2, "PBEsol": -9.0, "LDA": -9.1, "HSE06": -10.0, "methods_agree_on_the_sign": "yes"}, "the polarisation that reverses by the layered hexagonal structure, in μC/cm²": {"r²SCAN+rVV10": -1.2, "r²SCAN": -1.1, "PBEsol": -1.2, "LDA": -1.3, "methods_agree_on_the_sign": "yes"}}, "r²SCAN+rVV10_structure_at_the_top_by_the_layered_hexagonal_structure": {"cell_A": [[9.819, 0.0, 0.0], [0.0, 11.338, 0.0], [0.0, 0.0, 8.476]], "fractional_positions": {"Al": "0.9996 0.0003 0.9758; 0.1667 0.2522 0.9749; 0.0002 0.1663 0.2254; 0.1658 0.4163 0.2334; 0.9993 0.0005 0.4776; 0.1653 0.2495 0.4786; 0.0006 0.1662 0.7280; 0.1684 0.4177 0.7197; 0.0019 0.4992 0.9761; 0.1665 0.7506 0.9760; 0.9999 0.6668 0.2241; 0.1652 0.9180 0.2269; 0.9979 0.5010 0.4773; 0.1646 0.7524 0.4775; 0.9999 0.6666 0.7293; 0.1664 0.9173 0.7265; 0.3315 0.0012 0.9780; 0.5007 0.2475 0.9796; 0.3318 0.1683 0.2268; 0.5029 0.4157 0.2117; 0.3327 0.0006 0.4753; 0.5014 0.2464 0.4738; 0.3335 0.1677 0.7264; 0.4990 0.4158 0.7401; 0.3310 0.5008 0.9896; 0.4992 0.7491 0.9579; 0.3311 0.6687 0.2291; 0.4991 0.9193 0.2219; 0.3324 0.5035 0.4636; 0.4984 0.7532 0.4944; 0.3304 0.6653 0.7248; 0.4989 0.9205 0.7320; 0.6679 0.0001 0.9779; 0.8338 0.2495 0.9758; 0.6689 0.1653 0.2282; 0.8343 0.4152 0.2259; 0.6667 0.9974 0.4753; 0.8346 0.2486 0.4776; 0.6667 0.1665 0.7250; 0.8343 0.4152 0.7274; 0.6692 0.5002 0.9747; 0.8321 0.7494 0.9736; 0.6686 0.6642 0.2347; 0.8344 0.9151 0.2260; 0.6694 0.4989 0.4790; 0.8332 0.7498 0.4794; 0.6673 0.6651 0.7181; 0.8334 0.9167 0.7274", "N": "0.9994 0.0001 0.2136; 0.1653 0.2502 0.2137; 0.0001 0.1661 0.4642; 0.1634 0.4153 0.4722; 0.9997 0.0003 0.7152; 0.1671 0.2488 0.7151; 0.0006 0.1668 0.9646; 0.1677 0.4175 0.9568; 0.9995 0.4990 0.2152; 0.1668 0.7530 0.2134; 0.0005 0.6678 0.4626; 0.1660 0.9186 0.4655; 0.9988 0.5010 0.7136; 0.1651 0.7506 0.7155; 0.0010 0.6658 0.9663; 0.1666 0.9176 0.9633; 0.3319 0.0011 0.2143; 0.5023 0.2488 0.2190; 0.3330 0.1676 0.4635; 0.3338 0.0013 0.7145; 0.5000 0.2512 0.7096; 0.3342 0.1676 0.9652; 0.4999 0.4143 0.9665; 0.3333 0.6750 0.4670; 0.4980 0.9163 0.4584; 0.3387 0.4996 0.7028; 0.4966 0.7542 0.7251; 0.3328 0.6668 0.9623; 0.4994 0.9174 0.9707; 0.6674 0.9990 0.2149; 0.8335 0.2487 0.2136; 0.6679 0.1649 0.4652; 0.8329 0.4140 0.4650; 0.6652 0.9995 0.7139; 0.8338 0.2485 0.7151; 0.6662 0.1662 0.9636; 0.8352 0.4157 0.9637; 0.6684 0.4967 0.2112; 0.8331 0.7501 0.2080; 0.8344 0.9166 0.4650; 0.6652 0.4951 0.7173; 0.8352 0.7506 0.7206; 0.6641 0.6660 0.9620; 0.8329 0.9178 0.9638", "O": "0.5082 0.4107 0.4633; 0.4971 0.7531 0.2026", "C": "0.3363 0.5002 0.2272; 0.6617 0.6670 0.4664"}}, "run_times": ["one route's r²SCAN+rVV10 relaxations and elastic bands in our DFT code, with starts and steps from PET-MAD (96 atoms): 473 s on 8 vCPUs (AMD EPYC 9755).", "a search for paths with PET-MAD, and its r²SCAN+rVV10 saddles in our DFT code, 2 runs (96 atoms): 2,432 to 6,966 s each on 16 vCPUs (AMD EPYC 9755).", "r²SCAN+rVV10 single points in our DFT code, with a search for lower electronic states and Bader charges (96 atoms): 355 s on 8 vCPUs (AMD EPYC 9755).", "the phases, bands and saddle relaxed again in r²SCAN, in our DFT code, with steps from PET-MAD (96 atoms): 312 s on 8 vCPUs (AMD EPYC 9755).", "r²SCAN single points in our DFT code, with a search for lower electronic states (96 atoms): 70 s on 8 vCPUs (AMD EPYC 9755).", "the phases, bands and saddle relaxed again in PBEsol, in our DFT code, with steps from PET-MAD (96 atoms): 250 s on 8 vCPUs (AMD EPYC 9755).", "PBEsol single points in our DFT code, with a search for lower electronic states (96 atoms): 50 s on 8 vCPUs (AMD EPYC 9755).", "the phases, bands and saddle relaxed again in LDA, in our DFT code, with steps from PET-MAD (96 atoms): 514 s on 8 vCPUs (AMD EPYC 9755).", "LDA single points in our DFT code, with a search for lower electronic states (96 atoms): 48 s on 8 vCPUs (AMD EPYC 9755).", "HSE06 single points in our DFT code, with a search for lower electronic states (96 atoms): 31 s on one H100.", "r²SCAN+rVV10 single points in our DFT code, with a search for lower electronic states and Berry phases (96 atoms): 128 s on 8 vCPUs (AMD EPYC 9755).", "r²SCAN single points in our DFT code, with a search for lower electronic states and Berry phases (96 atoms): 96 s on 8 vCPUs (AMD EPYC 9755).", "PBEsol single points in our DFT code, with a search for lower electronic states and Berry phases (96 atoms): 117 s on 8 vCPUs (AMD EPYC 9755).", "LDA single points in our DFT code, with a search for lower electronic states and Berry phases (96 atoms): 66 s on 8 vCPUs (AMD EPYC 9755)."]}